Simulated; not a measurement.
{"defect": "interstitial O", "place": "3.2 Å inside the electrode from interface 1", "stack": "amorphous ZrO₂ between TiN(001) electrodes", "series": ["Interstitial O, in a stack of amorphous ZrO₂ between TiN(001) electrodes, by its depth", "Interstitial O inside the electrode, for amorphous ZrO₂ between electrodes, by the electrode"], "model": "The clean cell has 286 atoms and an area of 116 Å², with sides of 10.8 and 10.8 Å. It repeats the electrode and the oxide with no vacuum, so it's a shorted capacitor with two interfaces, whose outer planes of metal are 19.0 Å apart. The electrode is 5 atomic planes of rock-salt TiN(001). It has r²SCAN's lattice. The oxide has its exact formula, with no further oxygen for the electrode. So thin a glass lies partly in layers along the electrodes. The learned potential PET-MAD melted the oxide and cooled it over 19 ps to its bulk's density, with springs that kept the electrode whole and the layers from mixing. r²SCAN took the lowest of 2 such stacks, moved oxygen between its faces and its middle to let out a frozen charge, tried 28 local disturbances on it (none of the last round lowered it by over 0.06 eV), and relaxed its atoms and period. It is one model, and a real interface has many structures. A barrier comes from a straight line through the oxide's inner potentials, extended towards the metal, though in a glass they can bend. ", "method": "Plane-wave PAW DFT, with waves that fade out about a cutoff of 510 eV and end at 561, a shifted 2×2×1 k-mesh and 0.2 eV of Gaussian smearing, extrapolated to none. The meta-GGA r²SCAN relaxed all the atoms. The screened hybrid HSE06, the meta-GGA LAK and the GGA PBEsol are single points on its structures. Each functional's last run had a search for lower electronic states, and a free spin unless a note says otherwise. A hybrid gives the oxide the widest gap of these, and is the least suited to the metal. The learned potential PET-MAD tried it in 14 voids of this region, and relaxed 30 more starts around the best. r²SCAN relaxed 5 of the resulting forms. Before r²SCAN's lowest form was chosen, another learned potential relaxed 64 distortions of the best so far, and r²SCAN relaxed 3 of the new forms that it gave. The lattice is the clean stack's. Every formation energy includes r²SCAN's step to a 4×4×1 mesh, which is +0.04 eV. The oxide's band edges are its bulk's in the same functional, lined up by the potential at its inner atoms. A glass's lie in the tails of its bands. The cell is neutral, so any charge on the defect comes from the electrodes, whose Fermi level sets it. Every value is for this cell's 8.6 × 10¹³ defects per cm², with no correction to a lone defect. Inside the oxide that density favours smaller charges, lowers a positive defect's levels and raises a negative one's. No value has vibrations or temperature.", "known_errors": "Against 10 measured barriers for electrons, in stacks with stoichiometric interfaces, HSE06 was 1.34 eV off on average (42% of their size), mostly too low. That failed our check, as it did no better between like cases than predicting no change. Against 8 measured barriers for electrons, in stacks with oxidised interfaces, HSE06 was 0.80 eV off on average (25% of their size), mostly too low. That failed our check, as it did no better between like cases than predicting no change. A defect's shift of the barrier had the measured sign in 9 of 9 cases in HSE06, as a median over sites, though 7 of those medians were under 0.1 eV. No formation energy or size of a shift was checked. Where this model's barriers differ from a real gate's, a defect inside the oxide can take another charge there, and its energy differs by about its charge times that. In r²SCAN, doubling the cell's area (at one k-point) lowered the formation energies of charged defects inside the oxide by 0.07 to 0.21 eV in HfO₂ (four cases, averaging 3.5% of their mean size) and by 0.4 to 0.5 eV in SiO₂ (three, 23%). It moved two in amorphous Al₂O₃ by −0.1 and +0.7 eV, the second of which had rebuilt the small cell's glass, and two at an interface by up to 0.06 eV. A harder search, from other random starts, agreed within 0.02 eV in 22 of 23 sampled cases, and lowered one O vacancy in a glass by 1.4 eV (23%). Both used only PET-MAD. Further starts from another learned potential lowered 5 of 50 cases by over 0.1 eV, by a median of 0.4 eV (19%) and up to 4.8, and the method says whether this case had those. No search annealed, so a lower form can still be missed, above all in a glass.", "notes": ["In HSE06, LAK, r²SCAN and PBEsol the oxide's inner atoms hold a little charge at the Fermi level, in the tails of the electrode's states or in states of their own.", "In HSE06 the spins of far atoms differ from the clean stack's, which adds noise to that energy."], "conventions": "A formation energy exchanges atoms with O₂ molecules. Edges and peaks count from the Fermi level, and the near atoms' places from the defect, with z rising through the oxide from interface 1 to 2. The barrier runs from the Fermi level to the oxide's conduction edge. The bands' shift fades towards a far electrode because the two are shorted. The barrier's shift follows that of the bands back to the nearer interface, and a positive one raises the electrode's effective work function.", "formation_energy_eV": {"HSE06": 1.57, "LAK": 1.96, "r²SCAN": 1.62, "PBEsol": 1.55}, "shift_of_that_barrier_eV": {"HSE06": -0.07, "LAK": -0.03, "r²SCAN": -0.03, "PBEsol": -0.02}, "agreement_of_the_functionals": {"formation_energy": "the same sign in all, with a spread of 0.41 eV, or 24% of its mean size", "shift_of_the_barrier": "within 0.02 eV of zero in some, with a spread of 0.05 eV"}, "relaxed_structure": {"r²SCAN": {"bonds_angstrom": {"O287": {"Ti76": 1.89, "Ti88": 1.89, "Ti100": 1.89, "Ti58": 1.9}}, "largest_move_of_a_host_atom_angstrom": {"within 5 Å": 0.35, "beyond": 0.05}, "near_atoms_angstrom": {"O287": [0.0, 0.0, 0.0], "Ti76": [-1.31, 0.85, -1.06], "Ti88": [-0.85, -1.27, 1.12], "Ti100": [0.84, 1.24, 1.16], "Ti58": [1.29, -0.88, -1.08], "N68": [1.47, -1.19], "N56": [-1.0, -1.48, -1.18], "N80": [1.41, -0.96, 1.33], "N98": [-1.42, 0.94, 1.36], "N46": [-1.25, 0.82, -3.1], "N69": [-1.66, 2.88, -0.98], "N28": [1.24, -0.84, -3.13], "N53": [3.3, -0.42, -1.0], "N55": [1.64, -2.9, -1.01], "N75": [-3.32, 0.41, -0.98], "N108": [-0.84, -1.25, 3.15], "Ti36": [-0.86, -1.29, -3.13]}}}, "other_minima_without_the_electronic_search": {"r²SCAN": [{"eV_higher": 0.08, "bonded_to": "four Ti", "spin_in_the_oxide_muB": 0.3}, {"eV_higher": 0.15, "bonded_to": "four Ti", "spin_in_the_oxide_muB": 0.4}, {"eV_higher": 0.24, "bonded_to": "four Ti", "spin_in_the_oxide_muB": 0.3}, {"eV_higher": 0.31, "bonded_to": "four Ti", "spin_in_the_oxide_muB": 0.4}, {"eV_higher": 0.4, "bonded_to": "six Ti", "spin_in_the_oxide_muB": 0.4}]}, "electrons": {"HSE06": {"oxide_edges_nearest_the_defect_in_the_clean_stack_eV": {"valence": -4.07}, "bader_charges": {"O287": -1.2, "Ti76": 1.93, "Ti88": 1.95, "Ti100": 1.93, "Ti58": 1.94}, "their_changes_from_the_clean_stack": {"Ti76": 0.06, "Ti88": 0.07, "Ti100": 0.07, "Ti58": 0.06}, "spin_on_the_near_atoms_muB": 0.0, "shift_of_the_oxide's_bands_eV_by_distance_from_that_interface": {"4 Å": -0.08, "7 Å": -0.11, "9 Å": -0.15, "12 Å": -0.17, "15 Å": -0.17}}, "LAK": {"oxide_edges_nearest_the_defect_in_the_clean_stack_eV": {"valence": -3.36}, "bader_charges": {"O287": -1.16, "Ti76": 1.94, "Ti88": 1.96, "Ti100": 1.94, "Ti58": 1.94}, "their_changes_from_the_clean_stack": {"Ti76": 0.04, "Ti88": 0.05, "Ti100": 0.05, "Ti58": 0.04}, "spin_on_the_near_atoms_muB": 0.0, "shift_of_the_oxide's_bands_eV_by_distance_from_that_interface": {"4 Å": -0.03, "7 Å": -0.04, "9 Å": -0.04, "12 Å": -0.04, "15 Å": -0.04}}, "r²SCAN": {"oxide_edges_nearest_the_defect_in_the_clean_stack_eV": {"valence": -3.25}, "bader_charges": {"O287": -1.14, "Ti76": 1.88, "Ti88": 1.9, "Ti100": 1.88, "Ti58": 1.88}, "their_changes_from_the_clean_stack": {"Ti76": 0.05, "Ti88": 0.06, "Ti100": 0.06, "Ti58": 0.05}, "spin_on_the_near_atoms_muB": 0.0, "shift_of_the_oxide's_bands_eV_by_distance_from_that_interface": {"4 Å": -0.03, "7 Å": -0.03, "9 Å": -0.03, "12 Å": -0.03, "15 Å": -0.03}}, "PBEsol": {"oxide_edges_nearest_the_defect_in_the_clean_stack_eV": {"valence": -2.83}, "bader_charges": {"O287": -1.1, "Ti76": 1.78, "Ti88": 1.8, "Ti100": 1.78, "Ti58": 1.78}, "their_changes_from_the_clean_stack": {"Ti76": 0.05, "Ti88": 0.06, "Ti100": 0.06, "Ti58": 0.05}, "spin_on_the_near_atoms_muB": 0.0, "shift_of_the_oxide's_bands_eV_by_distance_from_that_interface": {"4 Å": -0.02, "7 Å": -0.02, "9 Å": -0.02, "12 Å": -0.02, "15 Å": -0.02}}}, "run_times": ["survey of an interstitial's places with the learned potential PET-MAD (287 atoms): 127 s on 16 vCPUs (AMD EPYC).", "search of the defect's forms with the learned potential PET-MAD (287 atoms): 317 s on 16 vCPUs (AMD EPYC).", "relaxation with r²SCAN, 9 runs (286 to 287 atoms): 113 to 3,338 s each on 16 vCPUs (AMD EPYC, Intel Xeon).", "single point with r²SCAN, 2 runs (286 to 287 atoms): 1,053 to 2,444 s each on 16 vCPUs (AMD EPYC).", "relaxations with a learned potential, and not DFT (287 atoms): 11 s on one shared H100.", "single point with r²SCAN, 2 runs (286 to 287 atoms): 889 to 1,244 s each on 32 vCPUs (AMD EPYC, Intel Xeon).", "single point with HSE06 (286 atoms): 397 s on one H200.", "single point with HSE06 (287 atoms): 239 s on one H100.", "single point with LAK, 2 runs (286 to 287 atoms): 1,335 to 2,735 s each on 16 vCPUs (AMD EPYC).", "single point with PBEsol, 2 runs (286 to 287 atoms): 703 to 1,455 s each on 16 vCPUs (AMD EPYC)."]}